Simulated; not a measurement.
{"subject": "Segregation of W in place of Al to the coincidence interface of Al3Sc(111) with Ta-terminated WC-type TaN(0001)", "series": ["Guests in place of Al at the coincidence interface of Al3Sc(111) with Ta-terminated WC-type TaN(0001), in which the guest changes", "W in place of Al at the interfaces of Al3Sc (L12), in which the other material or the faces that meet changes"], "method": "Plane-wave PAW r²SCAN, at a cutoff of 510 eV, with no spin–orbit coupling, zero-point energy or entropy. The periodic cell has 156 sites and one guest for every 0.87 nm² of the interface, 10.0 Å from its images. Its size is fixed, and its second interface, whose atoms are held, is 14.3 Å away across the Al3Sc. The learned potential PET-MAD proposed forms at the interface from 24 starts. r²SCAN relaxed 2 of those forms, mostly the likeliest to be lowest. The perfect crystal, in a cell of 108 sites, was searched likewise. Throughout, the perfect crystal included, the guest replaces one Al atom. It may prefer another sort of site, which isn't compared here. A guest beside a vacancy wasn't tried, and a large one may lie lower there. Nor was it tried on the sites of the TaN or inside that, where it may lie lower. Relaxations ran to 0.015 eV/Å, looser than the program's default, on 4 k-points with a Gaussian smearing of 0.25 eV. Each energy is a single point on 27 k-points, at a smearing of 0.15 eV, with a search for lower electronic states, extrapolated to no smearing. In those the program solves a few k-points and interpolates to the rest, which isn't its default, and the search's trials take a coarser mesh. The other cells' meshes are about as dense. The other methods are such single points on r²SCAN's lowest structures, scaled to their own volume of Al3Sc: PBEsol (480 eV, lengths × 0.9961) and RPBE (480 eV, lengths × 1.0128). Neighbours are an element's atoms up to 1.25 times as far as its nearest. A Bader charge is left out where the program warned that the basins are ill-defined. A segregation energy is a form's energy less that of the guest's lowest form in the perfect crystal, so a negative one means that the interface binds it. Whether the guest would dissolve or precipitate isn't tested.", "known_errors": "In our tests on 6 cases at interfaces, twice the area moved the lowest segregation energy by 0.04 eV on average (8% of the mean size, and at most 0.11 eV), and the change in the work of separation by 0.07 eV on average (8% of the mean size, and at most 0.18 eV). Harder searches on other potentials found a form over 0.05 eV lower, in the bulk or at the interface, in none of 20 random cases, and on the faces in 4 of 20. None of those tests had a compound wire or SiO2. ", "lab_check": "Too few measurements could be compared to pass or fail our segregation energies at interfaces. Against the only one, a loosely measured enthalpy at Al's interface with Al₂O₃, r²SCAN bound the guest too weakly, by 57% of the measured size.", "clean_interface": {"method": "r²SCAN", "surface_cells_of_wire_and_partner": [1, 4], "angle_between_their_shortest_lattice_vectors_deg": 0.0, "wire_strain_percent": 0, "partner_principal_strains_percent": [-1.6, -1.6], "wire_thickness_A": 14.3, "partner_thickness_A": 11.1, "wire_atoms_in_a_full_layer": 12, "wire_atoms_added_at_the_interface": 0, "wires_outer_layers": [{"atoms": 12, "spacing_from_the_partners_first_layer_A": 2.37}], "pairs_across_the_interface": {"Al-N": {"shortest_A": 3.78}, "Al-Ta": {"shortest_A": 2.82, "within_3.49_A": {"pairs_per_nm2": 31.1, "mean_A": 2.85}}, "Sc-N": {"shortest_A": 4.02}, "Sc-Ta": {"shortest_A": 3.06, "within_4.08_A": {"pairs_per_nm2": 10.4, "mean_A": 3.06}}}, "work_of_separation_J_m2": 4.36, "work_of_parting_one_layer_within_the_wire_J_m2": 2.73, "found_by": "learned potentials' searches over translations and the number of the wire's formula units, with the lowest forms relaxed in r²SCAN. The orientation and termination were chosen, and the interface was kept sharp."}, "in_the_perfect_crystal": [{"form": "in place of Al", "r²SCAN": {"site_without_the_guest": {"neighbours": "4 Sc at a mean 2.89 Å and 8 Al at a mean 2.89 Å", "Voronoi_volume_A3": 17.1}, "guest_to_neighbours_A": {"Al": [2.79, 2.79, 2.79, 2.79, 2.8, 2.8, 2.8, 2.8], "Sc": [2.92, 2.92, 2.92, 2.92]}, "guest_Voronoi_volume_A3": 16.1, "largest_move_of_the_host_A": 0.1, "guest_Bader_charge_e": -2.03}}], "at_the_interface": [{"form": "in place of Al, 1.1 Å from the plane", "such_places_per_nm2": 10.37, "r²SCAN": {"site_without_the_guest": {"neighbours": "3 Ta at a mean 2.85 Å, 6 Al at a mean 2.93 Å, 3 Sc at a mean 2.92 Å and 1 N at a mean 3.78 Å", "Voronoi_volume_A3": 17.4}, "guest_to_neighbours_A": {"Ta": [2.76, 2.76, 2.77], "Al": [2.83, 2.84, 2.88, 2.88, 3.02, 3.02], "Sc": [2.95, 2.95, 3.07], "N": [3.65]}, "guest_Voronoi_volume_A3": 17.0, "largest_move_of_the_host_A": 0.11, "segregation_energy_eV": 0.03}}, {"form": "in place of Al, 3.6 Å from the plane", "such_places_per_nm2": 10.37, "r²SCAN": {"site_without_the_guest": {"neighbours": "4 Sc at a mean 2.88 Å and 8 Al at a mean 2.92 Å", "Voronoi_volume_A3": 17.3}, "guest_to_neighbours_A": {"Al": [2.77, 2.77, 2.78, 2.78, 2.83, 2.83, 2.93, 2.94], "Sc": [2.87, 2.88, 2.91, 2.91]}, "guest_Voronoi_volume_A3": 16.4, "largest_move_of_the_host_A": 0.11, "guest_Bader_charge_e": -1.91, "segregation_energy_eV": 0.52}}], "lowest_form": {"segregation_energy_eV": {"r²SCAN": 0.03, "PBEsol": -0.03, "RPBE": 0.07}, "agreement": "In RPBE the guest prefers the bulk. In r²SCAN and PBEsol the value is within 0.05 eV of zero. They span 0.10 eV, or 143% of the largest."}, "cohesion": {"method": "The cell is parted between its two materials by 13 Å of vacuum, with a dipole correction, and relaxed. The change in the work of separation is the guest's energy on the faces less that in its lowest form at the interface (Rice and Wang's measure), so a positive one strengthens it and a negative one embrittles it. This is ideal brittle parting, with no plasticity, and it matters only as far as the guest gathers there. r²SCAN relaxed 4 of the potential's forms on the faces. The two materials stay joined at the cell's second interface.", "lab_check": "This sort missed its lab check, of the sign of a guest's effect on adhesion. With the guest in the lowest form that counted on either face, r²SCAN (in some cases r²SCAN+rVV10) had the right sign in 12 of 13 cases where it lowers a measured adhesion, and in 6 of 11 where it raises one (3 of 11 before we found values on oxides' faces unsound, and stopped counting them). With the guest kept on the wire's face those were 9 of 13 and 9 of 11. Most of the measurements are loose, and a bare face can be far more reactive than a real one.", "doubts": ["Some of these results are doubtful; see the notes after them."], "with_the_guest_on_the_face_of_the_wire": {"form": "in place of Al, 2.5 Å beneath the outermost plane of the face of Al3Sc", "r²SCAN": {"site_without_the_guest": {"neighbours": "8 Al at a mean 2.92 Å and 4 Sc at a mean 2.88 Å", "Voronoi_volume_A3": 17.3}, "guest_to_neighbours_A": {"Al": [2.8, 2.8, 2.81, 2.81, 2.83, 2.83, 2.85, 2.85], "Sc": [2.85, 2.91, 2.91, 2.92]}, "guest_Voronoi_volume_A3": 16.3, "largest_move_of_the_host_A": 0.17, "guest_Bader_charge_e": -1.89, "change_in_work_function_eV": -0.08, "segregation_energy_eV": 0.07}, "change_in_work_of_separation_eV_per_guest": {"r²SCAN": 0.04, "PBEsol": 0.1, "RPBE": 0.08}, "at_this_coverage": {"r²SCAN": {"J_m2": 0.01, "percent_of_the_clean_work": 0.2}}, "agreement": "In PBEsol and RPBE it raises the work of separation of the interface. In r²SCAN the value is within 0.05 eV of zero. They span 0.06 eV, or 60% of the largest."}, "with_the_guest_on_the_face_of_the_other_material": {"form": "1.9 Å beyond the outermost plane of the face of TaN, with one Al site left empty on the other face", "r²SCAN": {"site_without_the_guest": {"neighbours": "6 Al at a mean 2.91 Å and 3 Sc at a mean 2.95 Å"}, "guest_to_neighbours_A": {"Ta": [2.57, 2.57, 2.57]}, "largest_move_of_the_host_A": 0.2, "guest_Bader_charge_e": -0.65, "change_in_work_function_eV": -0.71, "segregation_energy_eV": 1.74}, "change_in_work_of_separation_eV_per_guest": {"r²SCAN": 1.71, "PBEsol": 2.19, "RPBE": 1.59}, "at_this_coverage": {"r²SCAN": {"J_m2": 0.32, "percent_of_the_clean_work": 7.2}}, "agreement": "The methods agree on the sign. In r²SCAN, PBEsol and RPBE it raises the work of this parting, which isn't the easiest. They span 0.60 eV, or 27% of the largest."}, "notes_on_the_results": {"doubts": ["In r²SCAN, on the faces, the cell without the guest is magnetic, which may be an artefact.", "The clean Al3Sc parts more easily within itself, so this isn't where the joint would break, and its own atoms may also gain by staying on the other face."]}}, "structure": {"about": "The lowest form at the interface, relaxed in r²SCAN, in Å, from the guest outwards. The interface is normal to z.", "cell": [[8.669, 5.005, 0.0], [-8.669, 5.005, 0.0], [-2.89, 1.668, 25.415]], "atoms": "W 0.00 0.00 0.00; Ta -0.02 -1.66 2.20; Ta 1.43 0.85 2.20; Ta -1.49 0.86 2.17; Al 1.42 -2.45 -0.15; Al 2.83 0.00 -0.15; Al -2.88 0.01 -0.14; Al -1.44 2.49 -0.14; Sc 1.46 2.54 -0.36; Sc -1.47 -2.53 -0.36; Al -1.44 -0.76 -2.54; Al -0.06 1.63 -2.54; Sc 1.44 -0.83 -2.58; N -0.03 0.02 3.65; Ta 2.84 -1.64 2.19; Ta -2.90 -1.64 2.20; Ta -0.02 3.33 2.20; Al -2.89 1.67 -2.63; Al 2.90 1.68 -2.65; Al -0.01 -3.35 -2.65; N 2.87 0.02 3.66; N 1.42 -2.50 3.66; N -1.47 -2.49 3.68; N 1.42 2.52 3.68; N -1.47 2.51 3.67; N -2.91 0.02 3.67; Ta 4.32 0.86 2.12; Ta -2.92 3.35 2.20; Ta -4.36 0.86 2.20; Al -4.34 -2.45 -0.13; Sc 4.32 -2.49 -0.36; Al 4.32 -0.80 -2.63; Al 2.86 -3.34 -2.63; Sc -4.36 -0.82 -2.61; Al -2.91 -3.32 -2.65; Al 1.42 4.19 -2.65; Al -0.02 -1.65 -4.96; Al 1.42 0.85 -4.96; Sc -1.47 0.85 -4.98; Ta 1.42 0.85 5.10; Ta -0.02 -1.66 5.10; Ta -1.47 0.85 5.10; Al -5.75 0.00 -0.14; Al 5.80 -0.02 -0.14; Al 2.87 -1.66 -4.98; Al -0.03 3.34 -4.99; Al -2.90 -1.65 -4.99; Ta 2.87 -1.66 5.09; Ta -2.91 -1.66 5.10; Ta -0.02 3.35 5.10; N -4.35 -2.49 3.65; N -0.02 5.01 3.65; N -4.37 2.52 3.66; Ta -5.78 -1.66 2.21; N -0.02 0.01 6.55; Sc 1.42 -4.17 -4.99; Sc 4.32 0.85 -4.99; Al -4.35 0.84 -4.99; Ta 4.31 0.85 5.09; Ta -2.91 3.35 5.10; Ta -4.36 0.85 5.10; N 5.75 0.02 3.66; N -5.80 0.01 3.66; N 2.87 0.01 6.55; N 1.42 -2.49 6.55; N 1.42 2.52 6.55; N -1.47 -2.49 6.55; N -1.47 2.51 6.55; N -2.91 0.01 6.55; Al -0.02 0.01 -7.34; Ta 7.21 0.83 2.21; Ta -7.25 0.83 2.12; Sc 7.20 -0.82 -2.61; Al 5.77 -1.66 -4.99; Al -5.79 -1.66 -5.00; Al 2.87 0.01 -7.34; Al 1.42 -2.49 -7.35; Ta -5.80 -1.66 5.10; Al -2.92 0.01 -7.35; Al -1.47 2.52 -7.35; Sc 1.42 2.51 -7.36; Sc -1.46 -2.49 -7.36; Ta 1.42 0.85 8.00; Ta -0.02 -1.66 8.00; Ta -1.47 0.85 8.01; N 4.31 2.51 6.55; N -4.36 2.52 6.55; Al 8.62 -0.02 -0.13; Ta 2.87 -1.66 8.00; Ta -0.02 3.35 8.00; Ta -2.91 -1.66 8.00; N 5.75 0.01 6.55; N -5.80 0.01 6.55; Al 7.21 0.84 -5.00; Ta 7.20 0.85 5.10; Ta -7.25 0.85 5.09; Al -4.35 -2.48 -7.35; Sc 4.31 -2.49 -7.37; Ta 4.31 0.85 8.00; Ta 2.87 3.35 8.00; Ta -4.36 0.85 8.00; Ta -2.91 3.35 8.00; Al 5.77 0.01 -7.35; Al -5.79 0.01 -7.35; N -0.03 0.02 9.44; Al 0.00 1.69 -9.72; Al -1.47 -0.85 -9.72; N 2.87 0.02 9.44; N 1.42 -2.50 9.44; N 1.42 2.51 9.43; N -1.47 -2.49 9.43; N -1.47 2.51 9.44; N -2.90 0.02 9.44; Sc 1.42 -0.82 -9.74; Al 2.85 1.69 -9.72; Al -0.04 -3.31 -9.72; Al -2.93 1.69 -9.72; Al 1.42 4.16 -9.72; Al -2.89 -3.31 -9.72; Al 4.31 -0.85 -9.72; Al 2.89 -3.32 -9.72; N 4.31 2.51 9.44; N -4.36 2.51 9.43; Sc -4.36 -0.82 -9.75; Ta 7.20 0.85 8.00; Ta -7.25 0.85 8.00; N -8.69 0.01 6.55; Ta 1.42 0.84 10.89; Ta -0.02 -1.66 10.89; N 5.75 0.02 9.44; Ta -1.47 0.85 10.94; N -5.81 0.02 9.44; Al 8.64 0.01 -7.35; Ta 2.86 -1.66 10.89; Ta -0.02 3.35 10.89; Ta -2.91 -1.66 10.89; Ta -2.91 3.35 10.89; Ta -4.36 0.84 10.89; Ta 4.31 0.85 10.94; Sc -1.47 0.85 -12.00; Sc 7.20 -0.82 -9.75; Al 1.42 0.91 -12.20; Al -0.08 -1.69 -12.20; Ta -5.80 -1.66 10.89; Al 0.03 3.32 -12.20; Al -2.86 -1.69 -12.20; Al 2.92 -1.69 -12.20; Sc 4.31 0.85 -12.00; Sc 1.42 -4.16 -12.00; N -8.68 0.02 9.44; Al 2.81 3.32 -12.20; Al -1.47 -4.09 -12.20; Ta 7.20 0.84 10.89; Ta -7.25 0.85 10.94; Al 5.70 -1.69 -12.20; Al 4.31 -4.09 -12.20"}, "run_times": ["relaxations with the learned potential PET-MAD, which propose the guest's sites, 3 runs (108 to 156 atoms): 81 to 153 s each on 16 vCPUs (AMD EPYC, Intel Xeon).", "r²SCAN relaxation, 10 runs (108 to 156 atoms): 79 to 737 s each on 8 vCPUs (AMD EPYC, AMD EPYC 9755, Intel Xeon).", "r²SCAN single point, with a search for lower electronic states, in the DFT code, 2 runs (108 atoms): 355 to 360 s each on 8 vCPUs (AMD EPYC).", "PBEsol stresses of the perfect crystal, for its lattice, in the DFT code (4 atoms): 5 s on 16 vCPUs (AMD EPYC).", "PBEsol single point, with a search for lower electronic states, in the DFT code, 2 runs (108 atoms): 137 to 464 s each on 8 vCPUs (AMD EPYC, Intel Xeon).", "RPBE stresses of the perfect crystal, for its lattice, in the DFT code (4 atoms): 5 s on 16 vCPUs (AMD EPYC).", "RPBE single point, with a search for lower electronic states, in the DFT code, 2 runs (108 atoms): 166 to 355 s each on 8 vCPUs (AMD EPYC, Intel Xeon).", "r²SCAN single point, with a search for lower electronic states, in the DFT code, 3 runs (156 atoms): 964 to 1,553 s each on 16 vCPUs (AMD EPYC, Intel Xeon 6975P-C).", "PBEsol single point, with a search for lower electronic states, in the DFT code, 2 runs (156 atoms): 649 to 716 s each on 16 vCPUs (Intel Xeon, Intel Xeon 6975P-C).", "RPBE single point, with a search for lower electronic states, in the DFT code, 2 runs (156 atoms): 567 to 700 s each on 16 vCPUs (AMD EPYC, Intel Xeon 6975P-C).", "r²SCAN relaxation, in which at least one calculation stopped for want of memory, 2 runs: 1,247 to 1,864 s each on 8 vCPUs (Intel Xeon).", "r²SCAN relaxation, 2 runs (156 atoms): 19 to 24 s each on one H100.", "r²SCAN single point, with a search for lower electronic states, in the DFT code (156 atoms): 251 s on one H200.", "r²SCAN single point, with a search for lower electronic states, in the DFT code, 3 runs (156 atoms): 110 to 323 s each on one H100.", "PBEsol single point, with a search for lower electronic states, in the DFT code, 3 runs (156 atoms): 46 to 57 s each on one H100.", "PBEsol single point, with a search for lower electronic states, in the DFT code (156 atoms): 45 s on one H200.", "RPBE single point, with a search for lower electronic states, in the DFT code, 3 runs (156 atoms): 50 to 52 s each on one H100.", "RPBE single point, with a search for lower electronic states, in the DFT code (156 atoms): 47 s on one H200."]}